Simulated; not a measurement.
{"formula": "ZnInAlO4", "space_group": "Cmcm", "property": "point defect", "of": {"defect": "Zn vacancy"}, "method": {"name": "HSE06 supercell at one k-point, with the atoms held where r²SCAN left them after a search in PBEsol, and corrected for its size", "program": "VASP 6.6.1, with our DFT code for the band gap and the permittivities, and pydefect 0.10.1 for the correction", "known_error": "This sort of defect wasn't checked systematically, but donors' levels deeper than 0.1 eV were 0.3 eV from measured ones on average, and anion vacancies' 0.5 eV; it binds localised holes less deeply than our study in r²SCAN, by up to 2 eV in the widest gaps."}, "notes": ["Charges from +2 to −2 were calculated, in a supercell of 84 atoms whose images lie 9.7 Å apart. There, at one mean-value k-point, away from Γ, VASP relaxed 29 defect structures with PBEsol, and then, with r²SCAN, the best at each charge that the defect held. A relaxation stops, often at its first step in the second functional, once it is predicted to gain under 4 meV more in the first or 8 meV in the second, and that gain is counted. One that runs out of steps may have up to 50 meV left. The size correction (after Kumagai and Oba) uses a static permittivity of 8.0 to 18.5 by axis.", "VASP then ran HSE06 on six of the defect's structures and on the perfect cell, with the atoms held. Those are the states that were stable in r²SCAN or might become so, and the hybrid hasn't tested any other charge. The valence-band top is the perfect cell's highest level, moved by r²SCAN's step from its k-point to the true top, and the gap of 3.3 eV is HSE06's by our DFT code.", "The remaining notes are on the crystal's structure and ground state.", "The gap of an oxide of Zn, Cd, In or tetravalent Sn in r²SCAN is often half the real one."], "caution": "Some of these results are doubtful; see the notes after them.", "values": {"stable_charges": null, "transition_levels": null}, "structure": {"cell": {"a": 5.771, "b": 8.797, "c": 6.348}, "sites": [["Zn", "4c", 0, 0.3353, 0.25], ["In", "4a", 0, 0, 0], ["Al", "4c", 0, 0.6494, 0.25], ["O", "8f", 0, 0.2409, 0.5213], ["O", "8g", 0.2355, 0.5143, 0.25]], "relaxed_in": "r²SCAN", "starting_structure": "a calculated one from the Alexandria database"}, "ground_state": {"method": "r²SCAN", "program": "our DFT code", "energy_above_hull_meV_per_atom": 92, "magnetic_order": "none"}, "notes_on_the_results": {"notes": ["Its levels in HSE06 aren't settled, since not every run finished soundly.", "Counting from the valence-band top, the study from r²SCAN's energies, in the same gap, has (0/−1) unsettled at 0.99 eV; (−1/−2) at 1.93 eV. That study's energy at a charge of −1 isn't plain r²SCAN's, whose self-interaction tends to spread a carrier. The trapped hole's energy is taken from its orbital, as calculated in the same structure without that carrier.", "These further numbers aren't settled. By HSE06's own states, at +2, +1, 0, −1 and −2, (+2/0) lies 0.01 eV above the valence-band top, (0/−1) lies 1.19 eV above the valence-band top and (−1/−2) lies 1.50 eV above the valence-band top."]}, "run_times": {"this_property": ["Our DFT code, r²SCAN single point (14 atoms, 60 k-points): 17 s on 4 vCPUs (Intel Xeon).", "Our DFT code, HSE06 single point (14 atoms, 64 k-points): 25 s on 16 vCPUs (AMD EPYC).", "Our DFT code, r²SCAN single point with band energies (14 atoms, 180 k-points, bands at 4 k-points): 10 s on 4 vCPUs (Intel Xeon 6975P-C).", "Our DFT code, r²SCAN DFPT Γ-point phonons, permittivity and Born charges with their ground state (14 atoms, 90 k-points, further k-points of its own for the field's response): 3.3 min on 4 vCPUs (Intel Xeon Platinum 8375C).", "pydefect, finite-size charge corrections, 36 runs: 2 to 7 s each on 4 vCPUs, summing to 1.8 min.", "Its runs, timed or not, include those on the perfect crystal, and the semilocal search for the defect's structures."]}}